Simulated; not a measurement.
{"formula": "C12H18Cu4I4N4", "space_group": "P-1", "property": "electric field gradients and quadrupole couplings", "method": {"name": "r²SCAN+rVV10", "program": "dft", "known_error": "In our tests on 74 crystals, 83 quadrupole couplings of various elements lay typically 10% from the measured ones, and within 25% four times in five, though small ones can be far off."}, "notes": ["The gradients are for atoms at rest. Vzz is the tensor's principal value of largest size. A coupling is the size of eQVzz/h, for the isotope's tabulated quadrupole moment Q (Stone, IAEA, INDC(NDS)-0833, 2021). A site's number counts its element's sites in the structure's order.", "Spin–orbit coupling is left out, which can move the gradients at and beside I. In our tests it moved some heavy elements' by next to nothing, and Bi's in Bi₂Se₃ by over half.", "Our tests had no ²H, and no ¹⁴N in a molecule. Where water or a CH₃, NH₃ or NH₄ group turns, a measured coupling is an average, and can be far smaller.", "The remaining notes are on the crystal's structure and ground state.", "r²SCAN binds monovalent Cu in halides too weakly against divalent Cu and the metal, by 0.3 to 0.5 eV for each Cu atom in our tests against measurement. So it makes the real CuCl, CuBr and CuI unstable, and halides with less Cu too stable.", "r²SCAN+rVV10 puts Cu's and Ag's filled d levels too high, so such a compound's gap is typically 0.6 to 1.1 eV too narrow, and can close."], "caution": "Some of these results are doubtful; see the notes after them.", "structure": {"cell": {"a": 4.169, "b": 10.231, "c": 12.201, "alpha": 108.78, "beta": 95.01, "gamma": 93.72}, "sites": [["N", "2i", 0.0584, 0.2316, 0.2132], ["N", "2i", 0.331, 0.095, 0.2851], ["H", "2i", 0.1305, 0.8987, 0.1619], ["H", "2i", 0.2123, 0.9303, 0.9298], ["H", "2i", 0.1695, 0.9573, 0.4275], ["H", "2i", 0.2385, 0.8754, 0.6076], ["H", "2i", 0.3145, 0.128, 0.5165], ["H", "2i", 0.2941, 0.64, 0.6132], ["H", "2i", 0.3467, 0.4426, 0.3867], ["H", "2i", 0.3706, 0.0492, 0.6917], ["H", "2i", 0.4128, 0.3409, 0.4786], ["Cu", "2i", 0.0223, 0.6111, 0.8442], ["Cu", "2i", 0.4961, 0.4516, 0.8468], ["C", "2i", 0.0342, 0.9043, 0.8546], ["C", "2i", 0.1331, 0.01, 0.1891], ["C", "2i", 0.2796, 0.2282, 0.2978], ["C", "2i", 0.3883, 0.0288, 0.4627], ["C", "2i", 0.4458, 0.3491, 0.3929], ["C", "2i", 0.4507, 0.9515, 0.6387], ["I", "2i", 0.0593, 0.6439, 0.2898], ["I", "2i", 0.4654, 0.3049, -0.0027]], "relaxed_in": "r²SCAN+rVV10", "starting_structure": "a measured one from the Crystallography Open Database"}, "values": {"sites": {"N1": {"Vzz_1e21_V_per_m2": -4.75, "asymmetry": 0.58, "isotope": "14N", "quadrupole_coupling_size_MHz": 2.35, "highest_NQR_line_MHz": 2.1}, "N2": {"Vzz_1e21_V_per_m2": -5.35, "asymmetry": 0.15, "isotope": "14N", "quadrupole_coupling_size_MHz": 2.64, "highest_NQR_line_MHz": 2.08}, "H1": {"Vzz_1e21_V_per_m2": 2.92, "asymmetry": 0.1, "isotope": "2H", "quadrupole_coupling_size_MHz": 0.202, "highest_NQR_line_MHz": 0.157}, "H2": {"Vzz_1e21_V_per_m2": 2.95, "asymmetry": 0.09, "isotope": "2H", "quadrupole_coupling_size_MHz": 0.204, "highest_NQR_line_MHz": 0.157}, "H3": {"Vzz_1e21_V_per_m2": 2.72, "asymmetry": 0.03, "isotope": "2H", "quadrupole_coupling_size_MHz": 0.188, "highest_NQR_line_MHz": 0.142}, "H4": {"Vzz_1e21_V_per_m2": 2.69, "asymmetry": 0.07, "isotope": "2H", "quadrupole_coupling_size_MHz": 0.186, "highest_NQR_line_MHz": 0.143}, "H5": {"Vzz_1e21_V_per_m2": 2.67, "asymmetry": 0.03, "isotope": "2H", "quadrupole_coupling_size_MHz": 0.184, "highest_NQR_line_MHz": 0.14}, "H6": {"Vzz_1e21_V_per_m2": 2.75, "asymmetry": 0.03, "isotope": "2H", "quadrupole_coupling_size_MHz": 0.19, "highest_NQR_line_MHz": 0.144}, "H7": {"Vzz_1e21_V_per_m2": 2.77, "asymmetry": 0.04, "isotope": "2H", "quadrupole_coupling_size_MHz": 0.192, "highest_NQR_line_MHz": 0.146}, "H8": {"Vzz_1e21_V_per_m2": 2.65, "asymmetry": 0.08, "isotope": "2H", "quadrupole_coupling_size_MHz": 0.183, "highest_NQR_line_MHz": 0.141}, "H9": {"Vzz_1e21_V_per_m2": 2.74, "asymmetry": 0.05, "isotope": "2H", "quadrupole_coupling_size_MHz": 0.189, "highest_NQR_line_MHz": 0.144}, "Cu1": {"Vzz_1e21_V_per_m2": -7.36, "asymmetry": 0.49, "Vzz_axis": "towards a neighbouring N", "isotope": "63Cu", "quadrupole_coupling_size_MHz": 39.1, "highest_NQR_line_MHz": 20.4}, "Cu2": {"Vzz_1e21_V_per_m2": -0.41, "asymmetry": 0.76, "Vzz_axis": "at 55° to its shortest bond (to I)", "isotope": "63Cu", "quadrupole_coupling_size_MHz": 2.18, "highest_NQR_line_MHz": 1.19}, "C1": {"Vzz_1e21_V_per_m2": -2.03, "asymmetry": 0.02}, "C2": {"Vzz_1e21_V_per_m2": -2.37, "asymmetry": 0.64}, "C3": {"Vzz_1e21_V_per_m2": -1.69, "asymmetry": 0.19}, "C4": {"Vzz_1e21_V_per_m2": -0.6, "asymmetry": 0.84}, "C5": {"Vzz_1e21_V_per_m2": 1.08, "asymmetry": 0.55}, "C6": {"Vzz_1e21_V_per_m2": 3.29, "asymmetry": 0.23}, "I1": {"Vzz_1e21_V_per_m2": -29.9, "asymmetry": 0.67, "isotope": "127I", "quadrupole_coupling_size_MHz": 497, "highest_NQR_line_MHz": 139}, "I2": {"Vzz_1e21_V_per_m2": 23.8, "asymmetry": 0.16, "isotope": "127I", "quadrupole_coupling_size_MHz": 395, "highest_NQR_line_MHz": 118}}}, "ground_state": {"method": "r²SCAN+rVV10", "program": "dft", "energy_above_hull_meV_per_atom": 170, "magnetic_order": "none"}, "notes_on_the_results": {"notes": ["By Löwdin's projections, Cu1's d orbitals hold 9.86 electrons, and dxy + dx²−y² − (dxz + dyz)/2 − dz² is +0.01, with z along the axis of Vzz; Cu2's d orbitals hold 9.90 electrons, and dxy + dx²−y² − (dxz + dyz)/2 − dz² is +0.01, with z along the axis of Vzz. These counts move charge from anions to cations, so they compare only between sites with like neighbours, and to about 0.03 electron. A positive imbalance makes Vzz more positive, but uneven p orbitals, which aren't counted, often outweigh it.", "Where the asymmetry is near 1, Vzz's sign and axis say little."]}, "run_times": {"this_property": ["r²SCAN+rVV10 single point with electric field gradients (42 atoms, 96 k-points): 41 s on 16 vCPUs (AMD EPYC).", "r²SCAN+rVV10 single point (42 atoms, 96 k-points): 59 s on 16 vCPUs (AMD EPYC).", "Together these used 27 vCPU-minutes."]}}